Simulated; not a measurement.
{"formula": "Zr2AuN", "space_group": "Cmcm", "property": "orbital make-up of the electronic states", "method": {"name": "r²SCAN, with Löwdin's projections of the states", "program": "our DFT code", "known_error": "In our tests on 61 crystals, our DFT code and VASP agreed within 0.05 eV on a centre and 1 point on a share nine times in ten, but another choice of orbitals often changes a share by 10 to 60% of itself, and typically moves a centre by 0.1 eV, or by 0.3 for an early metal's d and 0.7 for a metal's p."}, "notes": ["Our DFT code projects the states on free atoms' orbitals, made orthogonal by Löwdin's method, and our own script averages over energy, so counts and shares are approximate.", "A shell's centre is the mean energy of the middle 80% of its filled states, over all its element's atoms, and its marks are the means around their 10% and 90% points. Its count includes its share of the bonds, so a formally empty shell has one too.", "What a shell has below the lowest energy that is counted, as in the 2s bands of N, O and F, is left out, so its count can be short.", "Energies are from the Fermi level, and states are counted down to −12 eV. A shell may have gaps between its marks, so its centre is a mean and needn't be a level. Weight in a distant band can pull a mark far out, and the centre too.", "Densities of states are of both spins, and are converged to about 5%, except beside narrow peaks and in dips. Those at the Fermi level are averaged over about 0.1 eV, so beside a steep edge they take in its tail.", "The rest of the states lies in shells that aren't named, such as most elements' outer s, or in no orbital, as between the atoms. Most metals' empty p shells aren't projected on, so their neighbours' counts and shares take in part of that weight.", "These states are calculated without spin–orbit coupling, which would split Au 5d."], "values": {"filled_shells": {"Zr 4d": {"electrons_per_atom": 2.8, "centre_eV": -2.82, "lower_mark_eV": -6.1, "upper_mark_eV": -0.5}, "Au 5d": {"electrons_per_atom": 9.5, "centre_eV": -4.97, "lower_mark_eV": -6.2, "upper_mark_eV": -3.6}, "N 2p": {"electrons_per_atom": 4.1, "centre_eV": -5.11, "lower_mark_eV": -6.3, "upper_mark_eV": -3.8}}, "states_at_the_fermi_level_per_eV_per_atom": 0.26, "mean_states_per_eV_per_atom_in_ranges_from_the_fermi_level": {"−1.5 to 0 eV": 0.57, "−0.3 to 0 eV": 0.32, "0 to 0.3 eV": 0.29, "0 to 1.5 eV": 0.48}, "shares_at_the_fermi_level_percent": {"Zr 4d": 72, "N 2p": 5, "Au 5d": 4, "the rest": 19}, "states_at_the_fermi_level_per_eV_per_atom_of_its_element": {"Zr 4d": 0.37, "Au 5d": 0.044, "N 2p": 0.047}}, "structure": {"cell": {"a": 3.259, "b": 17.184, "c": 4.579}, "sites": [["Zr", "4c", 0, 0.1061, 0.25], ["Zr", "4c", 0, 0.2876, 0.25], ["Au", "4c", 0, 0.4543, 0.25], ["N", "4c", 0, 0.697, 0.25]], "relaxed_in": "r²SCAN", "starting_structure": "a calculated one from the Alexandria database"}, "ground_state": {"method": "r²SCAN", "program": "our DFT code", "energy_above_hull_meV_per_atom": 0, "magnetic_order": "none"}, "notes_on_the_results": {"notes": ["Within 1.5 eV of the Fermi level the density of states, per eV and atom and averaged over about 0.1 eV, is highest (0.82) at −0.65 eV. It stays above half of that from −1.43 to −0.28 eV. Within 1.5 eV of the Fermi level it is lowest (0.25) at +0.05 eV."]}, "run_times": {"this_property": ["Our DFT code, r²SCAN single point with density of states (8 atoms, 968 k-points, 5,600-point k-mesh for the density of states): 39 s on 16 vCPUs (AMD EPYC)."]}}